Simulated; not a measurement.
{"formula": "Sr2ScIr4Ge3", "space_group": "P-4m2", "property": "Mössbauer parameters", "of": {"nucleus": "193Ir"}, "method": {"name": "r²SCAN", "program": "dft", "known_error": "These runs use's own PAW data, which differ from the ground state's."}, "notes": ["Spin–orbit coupling is left out, which can move the gradients at and beside Ir. In our tests it moved some heavy elements' by next to nothing, and Bi's in Bi₂Se₃ by over half."], "structure": {"cell": {"a": 4.206, "c": 10.929}, "sites": [["Sr", "2g", 0, 0.5, 0.2609], ["Sc", "1a", 0, 0, 0], ["Ir", "1c", 0.5, 0.5, 0.5], ["Ir", "1d", 0, 0, 0.5], ["Ir", "2g", 0, 0.5, 0.8571], ["Ge", "1b", 0.5, 0.5, 0], ["Ge", "2g", 0, 0.5, 0.6212]], "relaxed_in": "r²SCAN", "starting_structure": "a calculated one from the Alexandria database"}, "values": {"sites": {"Ir1": {"isomer_shift_mm_per_s": -0.42, "quadrupole_splitting_mm_per_s": 2.53, "Vzz_1e21_V_per_m2": 16.4, "asymmetry": 0, "Vzz_axis": "along c"}, "Ir2": {"isomer_shift_mm_per_s": -0.46, "quadrupole_splitting_mm_per_s": 1.91, "Vzz_1e21_V_per_m2": 12.4, "asymmetry": 0, "Vzz_axis": "along c"}, "Ir3": {"isomer_shift_mm_per_s": 1.25, "quadrupole_splitting_mm_per_s": 5.62, "Vzz_1e21_V_per_m2": 33.9, "asymmetry": 0.68, "Vzz_axis": "at right angles to c"}}, "mean_isomer_shift_mm_per_s": 0.4}, "ground_state": {"method": "r²SCAN", "program": "dft", "energy_above_hull_meV_per_atom": 43, "magnetic_order": "none"}, "notes_on_the_results": {"notes": ["The parameters are for atoms at rest. Velocities are for the γ ray of 73 keV. The splitting has the sign of eQVzz, for the ground level's tabulated quadrupole moment Q of +751 mb (Stone, IAEA, INDC(NDS)-0833, 2021). A site's number counts its element's sites in the structure's order.", "By Löwdin's projections in the DFT code, Ir1's d orbitals hold 8.10 electrons, and dxy + dx²−y² − (dxz + dyz)/2 − dz² is −0.23, with z along the axis of Vzz; Ir2's d orbitals hold 8.10 electrons, and dxy + dx²−y² − (dxz + dyz)/2 − dz² is −0.22, with z along the axis of Vzz; Ir3's d orbitals hold 8.22 electrons, and dxy + dx²−y² − (dxz + dyz)/2 − dz² is −0.13, with z along the axis of Vzz. These counts move charge from anions to cations, so they compare only between sites with like neighbours, and to about 0.03 electron. A positive imbalance makes Vzz more positive, but uneven p orbitals, which aren't counted, often outweigh it.", "The isomer shift is against Ir metal, from the density at the nucleus by a straight line that is fitted to the measured shifts of 7 sites. So few sites make the known error itself unsure, and five of them are complex ions, which we calculated in salts of our own choice."]}, "run_times": {"this_property": ["r²SCAN single point with electric field gradients (10 atoms, 1,960 k-points): 2.8 min on 4 vCPUs (Intel Xeon).", "r²SCAN single point with electric field gradients on a coarser k-mesh as a check (10 atoms, 968 k-points): 76 s on 4 vCPUs (Intel Xeon).", "r²SCAN single point (10 atoms, 432 k-points): 35 s on 4 vCPUs (AMD EPYC).", "Together these used 19 vCPU-minutes."]}}